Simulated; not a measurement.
{"material": "amorphous SiO₂/largely crystalline HfO₂ with an oxide layer of 75% Sc and 25% Sm", "family": "dipole layers between amorphous silica and largely crystalline hafnia", "design": {"dopant": "Sm", "codopant": "Sc", "share": 75}, "added_cations_1e14_per_cm2": {"Sc": 5.44, "Sm": 1.81}, "method": "Learned potentials made this structure. NEP89 quenched the two films, and PET-MAD relaxed them, and then, with every mass set to 25 u, melted the middle of the stack at 5000 K, held it at 3200 K for 4.5 ps, cooled it to 1400 K in 9 ps and then to 100 K, and relaxed it. r²SCAN in our DFT code at 500 eV (PAW, Γ point, dipole correction) then relaxed it for up to 12 steps, towards 0.12 eV/Å. Atoms tagged 0 stayed where the potentials put them, and those tagged 2 moved as one body. The undoped stacks' and crystalline oxides' values were calculated beforehand in our DFT code, with the same PAW files. A threshold shift is the vacuum step of a blank, which is the same stack with a layer of HfO₂, less this stack's. The learned potential is poor for open 4f shells, so it melted Y in place of Sm, and only the DFT relaxation tells the two apart. There Sm is trivalent, with its 4f electrons held in the core, so their levels are left out of the gap.", "check_against_measurements": "This method missed its check: for six elements, differences between mean shifts were 0.32 V off, where 0.25 was allowed and predicting no change gives 0.44. That supports a large change's direction, and not its size. The other quantities are unchecked. Measured with Sc alone, in other stacks: −0.05 V for a whole film of its oxide, with fixed charge taken out (Adachi et al., ECS Transactions 11(4), 157, 2007). No measured shift was compared for Sm.", "limits": "There is no silicon channel, gate metal or fixed charge, and the layer was put at the interface by hand. The potentials have no explicit long-range electrostatics. PET-MAD's energies favour large dipoles more than r²SCAN's do, so it probably exaggerates differences between layers. The slab's free faces can set its gap. The melt's height is fixed by an assumed volume for each oxide, which the added thickness mostly repeats.", "note": "This is one small glass. Its step scatters from glass to glass by 0.6 to 1.2 V, depending on the layer, so only the mean of many is a prediction. A state's shares are as our DFT code divides it among the atoms, and another division would give other shares.", "caution": "Some of these results are doubtful; see the notes after them.", "zero_of_the_shifts": "The blank only adds HfO₂ to HfO₂, which should shift nothing, yet its vacuum step lies 0.26 ± 0.05 V from that of the stack with no layer, for an unknown cause. So the zero of these shifts is unsure by about that much, and those from the blank were mostly more negative than the measured ones. This layer's mean shift is negative from the blank and positive from the stack with no layer, so the calculation doesn't show which way it moves a threshold.", "threshold_shift_of_all_cells_V": {"mean": -0.193, "standard_error": 0.064, "cells": 128, "mean_from_the_stack_with_no_layer": 0.072}, "r2SCAN": {"vacuum_step_hafnia_less_silica_eV": -1.634, "slab_gap_eV": 3.976, "highest_filled_state_shares": {"O": 0.95, "Si": 0.03, "Hf": 0.01, "Sc": 0.0, "Sm": 0.0}, "lowest_empty_state_shares": {"O": 0.39, "Si": 0.0, "Hf": 0.61, "Sc": 0.0, "Sm": 0.0}, "threshold_shift_V": -0.061, "largest_force_left_eV_per_angstrom": 0.096, "dopants": {"Sc": {"effective_coordination_number": 4.6, "oxygen_bond_angstrom": 2.053, "share_of_its_oxygens_on_Si": 0.25, "share_of_its_oxygens_on_Hf": 0.75}, "Sm": {"effective_coordination_number": 4.42, "oxygen_bond_angstrom": 2.329, "share_of_its_oxygens_on_Si": 0.64, "share_of_its_oxygens_on_Hf": 0.27}}, "Si_O_Si_bridges": 42, "oxygens_on_one_Si": 12, "O_O_bonds": 0}, "structure_from_the_learned_potentials": {"cell_angstrom": [10.5, 10.5, 29.0], "elements": "O O O O O Si Si O O O O O O O Si O O Si O O O Si Si Si Si O O Si O O O Si O Si O O O O O O O Si O O O Si O Si O O Si Si O O Si O Si O O Si Si O O O Si O Si O O Si O Si O O O O Hf Hf O Hf Hf O O O O O O O O Hf O O Hf Hf O Hf O Hf Hf O O O Hf O Hf Hf O Hf O Hf O O O O Hf O Hf Hf O Hf O Hf O Hf O O O O O O O O O O O O O O O Hf Hf Hf O O O Sc O Sc O Sc O O O Sc O Sm Sc Sm O Sc O O O O", "tags": "00010000110000011110000101110100111110010010011010111110110100111001111021121221221111122221212221111121122211212212122211121112221211222121211211111111111111111111", "positions_angstrom": [[8.595, 2.858, 5.351], [7.49, 2.323, 7.662], [4.572, 2.184, 7.946], [5.385, 4.246, 11.527], [8.938, 7.068, 8.603], [7.246, 3.088, 6.252], [4.482, 1.883, 6.357], [7.182, 4.684, 6.535], [7.848, 2.804, 11.667], [3.979, 0.299, 9.872], [0.291, 10.341, 8.016], [3.583, 8.041, 5.899], [9.866, 8.601, 6.31], [5.073, 6.066, 6.464], [10.054, 2.414, 5.954], [10.338, 3.635, 10.986], [3.19, 5.14, 10.279], [4.568, 1.739, 9.516], [10.085, 1.383, 12.267], [5.875, 2.416, 5.672], [7.478, 7.368, 6.501], [3.532, 6.531, 6.503], [8.811, 2.454, 8.584], [5.271, 7.884, 11.744], [6.568, 6.095, 7.038], [8.508, 4.142, 8.957], [2.369, 8.834, 10.666], [3.643, 3.266, 14.13], [2.935, 6.519, 8.024], [3.596, 2.675, 10.391], [10.207, 0.818, 5.616], [3.209, 9.513, 6.487], [3.045, 3.835, 12.711], [0.478, 6.686, 13.406], [1.222, 5.644, 14.378], [0.507, 6.016, 11.948], [9.041, 1.21, 9.517], [2.65, 5.409, 5.69], [6.499, 6.269, 8.659], [6.093, 1.744, 10.076], [4.184, 0.282, 6.112], [2.167, 3.931, 6.231], [0.781, 5.593, 9.442], [8.343, 9.506, 8.128], [10.048, 2.59, 7.564], [8.088, 5.752, 9.212], [3.063, 9.866, 12.979], [9.527, 10.202, 9.026], [8.748, 5.771, 10.734], [0.786, 3.398, 5.527], [3.849, 4.019, 11.27], [2.621, 8.458, 12.257], [9.857, 9.668, 10.538], [4.888, 8.398, 10.199], [10.36, 5.26, 10.725], [2.064, 4.099, 7.865], [3.602, 9.261, 9.659], [3.802, 7.358, 12.328], [1.741, 9.798, 5.892], [9.429, 2.92, 12.124], [8.673, 8.107, 7.334], [3.147, 9.31, 8.089], [1.321, 8.059, 13.121], [5.634, 9.103, 12.765], [9.249, 10.403, 11.893], [3.262, 2.797, 5.826], [2.335, 5.307, 8.936], [6.433, 6.823, 11.866], [9.466, 9.598, 13.229], [6.766, 1.554, 11.528], [7.711, 0.238, 11.586], [0.245, 10.005, 6.426], [3.968, 2.908, 23.582], [7.328, 5.562, 14.916], [8.702, 1.5, 18.308], [1.527, 2.907, 23.643], [10.086, 3.018, 17.967], [2.676, 4.656, 23.217], [9.176, 8.156, 21.628], [1.667, 5.046, 16.214], [0.088, 6.406, 22.118], [9.217, 9.911, 23.578], [5.856, 8.192, 17.822], [0.481, 6.383, 20.029], [10.241, 6.02, 16.554], [0.896, 9.958, 19.997], [8.344, 9.851, 19.63], [9.216, 2.91, 23.581], [6.775, 2.908, 23.635], [2.675, 1.156, 23.216], [6.456, 1.159, 21.817], [5.671, 6.475, 19.997], [7.922, 4.658, 23.21], [2.082, 4.563, 19.906], [1.526, 9.904, 23.641], [0.089, 2.908, 22.112], [9.179, 1.164, 21.625], [5.019, 0.05, 13.935], [1.926, 1.325, 19.631], [9.146, 10.176, 16.337], [3.381, 8.571, 18.527], [3.095, 2.942, 19.758], [2.675, 8.155, 23.218], [3.28, 5.994, 16.746], [9.702, 6.506, 18.393], [5.338, 6.408, 22.108], [6.452, 4.659, 21.818], [7.923, 8.157, 23.21], [5.738, 9.952, 19.931], [9.811, 9.886, 18.194], [3.928, 1.159, 21.631], [6.249, 0.827, 17.79], [6.776, 6.409, 23.634], [3.969, 9.911, 23.588], [7.119, 1.048, 19.603], [3.927, 8.162, 21.631], [1.864, 8.037, 19.663], [7.925, 1.159, 23.208], [1.204, 1.157, 21.827], [0.091, 9.906, 22.112], [8.134, 6.508, 19.771], [6.968, 4.832, 19.514], [8.762, 4.497, 18.46], [5.338, 2.908, 22.109], [8.552, 8.103, 17.869], [9.233, 3.92, 13.356], [6.433, 2.913, 19.997], [1.202, 4.659, 21.831], [1.528, 6.406, 23.649], [3.971, 6.408, 23.585], [2.982, 6.278, 19.568], [6.776, 9.909, 23.636], [0.546, 8.201, 18.178], [3.272, 0.79, 18.224], [9.173, 4.664, 21.626], [3.924, 4.662, 21.628], [9.217, 6.407, 23.59], [0.466, 2.861, 20.0], [1.204, 8.152, 21.829], [4.702, 9.938, 17.8], [5.337, 9.909, 22.112], [7.077, 8.188, 19.43], [5.888, 5.034, 17.859], [6.454, 8.159, 21.819], [1.191, 4.445, 18.142], [2.535, 1.272, 16.276], [7.693, 3.034, 15.968], [4.445, 6.656, 18.196], [3.436, 1.623, 14.042], [1.614, 0.709, 13.401], [9.508, 6.897, 14.039], [1.213, 0.482, 15.146], [5.75, 1.494, 12.752], [7.656, 1.114, 16.351], [4.14, 10.388, 15.905], [8.415, 8.729, 14.847], [9.253, 4.861, 15.159], [6.958, 4.971, 12.71], [0.8, 1.228, 17.904], [6.245, 4.345, 15.988], [10.495, 3.456, 16.094], [2.748, 3.39, 15.527], [5.115, 3.848, 14.404], [6.778, 10.349, 14.98]]}, "structure_after_r2SCAN": {"cell_angstrom": [10.5, 10.5, 29.0], "elements": "O O O O O Si Si O O O O O O O Si O O Si O O O Si Si Si Si O O Si O O O Si O Si O O O O O O O Si O O O Si O Si O O Si Si O O Si O Si O O Si Si O O O Si O Si O O Si O Si O O O O Hf Hf O Hf Hf O O O O O O O O Hf O O Hf Hf O Hf O Hf Hf O O O Hf O Hf Hf O Hf O Hf O O O O Hf O Hf Hf O Hf O Hf O Hf O O O O O O O O O O O O O O O Hf Hf Hf O O O Sc O Sc O Sc O O O Sc O Sm Sc Sm O Sc O O O O", "tags": "00010000110000011110000101110100111110010010011010111110110100111001111021121221221111122221212221111121122211212212122211121112221211222121211211111111111111111111", "positions_angstrom": [[8.595, 2.858, 5.351], [7.49, 2.323, 7.662], [4.572, 2.184, 7.946], [5.484, 4.435, 11.44], [8.938, 7.068, 8.603], [7.246, 3.088, 6.252], [4.482, 1.883, 6.357], [7.182, 4.684, 6.535], [7.916, 2.841, 11.61], [3.842, 0.43, 9.865], [0.291, 10.341, 8.016], [3.583, 8.041, 5.899], [9.866, 8.601, 6.31], [5.073, 6.066, 6.464], [10.054, 2.414, 5.954], [10.399, 3.654, 10.958], [3.19, 5.236, 10.277], [4.578, 1.8, 9.522], [10.116, 1.4, 12.256], [5.875, 2.416, 5.672], [7.478, 7.368, 6.501], [3.532, 6.531, 6.503], [8.811, 2.454, 8.584], [5.338, 8.067, 11.693], [6.568, 6.095, 7.038], [8.508, 4.145, 8.954], [2.384, 8.894, 10.643], [3.715, 3.412, 14.09], [2.935, 6.519, 8.024], [3.696, 2.809, 10.398], [10.207, 0.818, 5.616], [3.209, 9.513, 6.487], [3.165, 4.034, 12.69], [0.518, 6.782, 13.264], [1.373, 5.845, 14.249], [0.6, 6.071, 11.832], [9.043, 1.21, 9.511], [2.65, 5.409, 5.69], [6.499, 6.269, 8.659], [6.112, 1.724, 10.055], [4.184, 0.282, 6.112], [2.167, 3.931, 6.231], [0.766, 5.595, 9.364], [8.343, 9.506, 8.128], [10.048, 2.59, 7.564], [8.091, 5.751, 9.197], [3.113, 9.963, 12.954], [9.527, 10.202, 9.026], [8.774, 5.768, 10.72], [0.786, 3.398, 5.527], [3.946, 4.169, 11.244], [2.675, 8.556, 12.225], [9.85, 9.676, 10.545], [4.936, 8.611, 10.174], [10.396, 5.272, 10.673], [2.064, 4.099, 7.865], [3.59, 9.369, 9.645], [3.888, 7.487, 12.284], [1.741, 9.798, 5.892], [9.484, 2.944, 12.096], [8.673, 8.107, 7.334], [3.147, 9.31, 8.089], [1.337, 8.175, 13.031], [5.693, 9.226, 12.78], [9.262, 10.407, 11.916], [3.262, 2.797, 5.826], [2.335, 5.307, 8.936], [6.536, 7.049, 11.697], [9.483, 9.63, 13.264], [6.815, 1.611, 11.5], [7.731, 0.281, 11.617], [0.245, 10.005, 6.426], [4.175, 3.296, 23.425], [7.362, 5.897, 14.89], [8.855, 1.846, 18.161], [1.733, 3.296, 23.486], [10.218, 3.351, 17.901], [2.883, 5.045, 23.06], [9.383, 8.545, 21.472], [1.773, 5.315, 16.077], [0.294, 6.794, 21.962], [9.424, 10.3, 23.422], [6.041, 8.532, 17.633], [0.66, 6.789, 19.9], [10.279, 6.363, 16.319], [1.081, 10.328, 19.846], [8.512, 10.193, 19.441], [9.423, 3.299, 23.424], [6.982, 3.297, 23.479], [2.882, 1.545, 23.059], [6.662, 1.547, 21.661], [5.868, 6.879, 19.84], [8.129, 5.046, 23.053], [2.215, 4.984, 19.73], [1.733, 10.293, 23.484], [0.296, 3.297, 21.956], [9.385, 1.553, 21.468], [5.066, 0.2, 13.894], [2.125, 1.703, 19.497], [9.249, 10.517, 16.218], [3.556, 8.902, 18.36], [3.227, 3.37, 19.496], [2.882, 8.544, 23.062], [3.406, 6.234, 16.641], [9.905, 6.8, 18.216], [5.544, 6.797, 21.952], [6.658, 5.047, 21.662], [8.129, 8.546, 23.054], [5.923, 10.305, 19.769], [9.978, 10.236, 18.02], [4.135, 1.547, 21.474], [6.393, 1.216, 17.626], [6.982, 6.798, 23.477], [4.175, 10.299, 23.431], [7.271, 1.411, 19.422], [4.134, 8.551, 21.475], [2.026, 8.422, 19.499], [8.132, 1.547, 23.051], [1.411, 1.546, 21.67], [0.298, 10.294, 21.955], [8.342, 6.867, 19.592], [7.127, 5.201, 19.37], [8.87, 4.823, 18.303], [5.545, 3.297, 21.953], [8.725, 8.408, 17.645], [9.332, 3.942, 13.334], [6.601, 3.28, 19.853], [1.409, 5.048, 21.674], [1.735, 6.794, 23.492], [4.178, 6.797, 23.428], [3.166, 6.666, 19.452], [6.983, 10.298, 23.48], [0.714, 8.545, 18.007], [3.454, 1.104, 18.138], [9.38, 5.053, 21.469], [4.131, 5.051, 21.472], [9.424, 6.796, 23.433], [0.638, 3.241, 19.853], [1.41, 8.541, 21.673], [4.884, 10.274, 17.666], [5.544, 10.298, 21.956], [7.262, 8.528, 19.247], [6.019, 5.381, 17.75], [6.66, 8.548, 21.663], [1.149, 5.011, 18.05], [2.61, 1.492, 16.195], [7.853, 3.399, 15.841], [4.594, 7.002, 18.035], [3.43, 1.783, 13.984], [1.627, 0.765, 13.366], [9.507, 6.881, 13.807], [1.294, 0.597, 15.133], [5.769, 1.635, 12.701], [7.785, 1.42, 16.148], [4.191, 10.61, 15.822], [8.421, 8.723, 14.988], [9.275, 5.008, 15.092], [7.13, 5.198, 12.608], [0.98, 1.589, 17.785], [6.305, 4.623, 15.906], [10.654, 3.752, 16.037], [2.832, 3.603, 15.488], [5.209, 3.917, 14.396], [6.817, 10.551, 14.967]]}, "notes_on_the_results": {"known_limit": "Where our DFT code holds a lanthanide's 4f shell in the core, it uses pslibrary's PAW files with an added f projector. That projector was set by agreement with VASP, so a repeat in VASP isn't wholly independent. "}, "run_times": ["melt and quench of 2 cells with the learned potential PET-MAD, 64 runs (164 atoms): 2,531 to 5,647 s each on 4 vCPUs (AMD EPYC, Intel Xeon).", "r²SCAN relaxation in our DFT code, 128 runs (164 atoms): 131 to 772 s each on 16 vCPUs (AMD EPYC, Intel Xeon).", "HSE06 single point in our DFT code, 4 runs (164 atoms): 539 to 1,003 s each on 16 vCPUs (AMD EPYC, Intel Xeon)."]}